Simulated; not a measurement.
{"formula": "NaLaMo2O8", "space_group": "I-4", "property": "Bader charges", "method": {"name": "r²SCAN, with Bader's analysis of the density", "program": "our DFT code", "known_error": "In our tests on over 100 crystals, our DFT code's and VASP's mean charges of an element differed by 0.01 e in the median, and by about 0.3 e at most, in perchlorates, where our DFT code's match a calculation with all the electrons."}, "notes": ["A Bader charge is not an oxidation state: in a salt it's usually smaller, and in an alloy it also counts how the atoms share the space.", "Our own script averages the atoms' charges, and gives any maximum of the density on a bond between two like atoms of a non-metal or metalloid to those atoms.", "The remaining notes are on the crystal's structure and ground state.", "In a wide-gap oxide of Ti, V, Nb, Ta, Mo or W, the gap in r²SCAN is typically 0 to 15% below the measured edge of absorption, by our tests."], "values": {"mean_charges_e": {"Na": 0.91, "La": 2.3, "Mo": 2.75, "O": -1.09}, "mean_basin_volumes_Å3": {"Na": 8.6, "La": 17.8, "Mo": 9.9, "O": 14.9}}, "structure": {"cell": {"a": 5.343, "c": 11.607}, "sites": [["Na", "2a", 0, 0, 0], ["La", "2c", 0, 0.5, 0.25], ["Mo", "2b", 0, 0, 0.5], ["Mo", "2d", 0, 0.5, 0.75], ["O", "8g", 0.1421, 0.2351, 0.4142], ["O", "8g", 0.1464, 0.7392, 0.8321]], "relaxed_in": "r²SCAN", "starting_structure": "a calculated one from the Alexandria database"}, "ground_state": {"method": "r²SCAN", "program": "our DFT code", "energy_above_hull_meV_per_atom": 0, "magnetic_order": "none"}, "run_times": {"this_property": ["Our DFT code, r²SCAN single point with Bader charges (12 atoms, 245 k-points): 10 s on 4 vCPUs (AMD EPYC)."]}}